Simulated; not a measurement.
{"formula": "CrP4", "space_group": "C2/c", "property": "relaxed structure and ground state", "method": {"name": "vdW-DF3-opt2", "program": "VASP 6.6.1", "in_general": "The crystal is relaxed with density functional theory in VASP, a plane-wave PAW code, using vdW-DF3-opt2, a nonlocal van der Waals functional, with spin. DFT starts from a learned potential's guess (PET-MAD or PET-OMat) where that lies near the starting structure, and from the starting structure too where the guess goes far. A few collinear magnetic orders are tried wherever a moment survives, and the relaxation keeps the starting symmetry unless such an order lowers it. All this is at 0 K, for perfectly ordered crystals, without zero-point energy, spin–orbit coupling or a Hubbard U. VASP gives the energies, forces and stresses, and our own optimiser moves the atoms and the cell, with the stress corrected for the finite cutoff."}, "structure": {"cell": {"a": 5.19, "b": 10.72, "c": 5.688, "beta": 110.3}, "sites": [["Cr", "4e", 0, 0.0595, 0.25], ["P", "8f", 0.2269, 0.2825, 0.8085], ["P", "8f", 0.228, 0.4106, 0.3244]], "relaxed_in": "vdW-DF3-opt2", "starting_structure": "a calculated one from the Materials Project", "before_relaxation": {"space_group": "C2/c", "cell": {"a": 5.174, "b": 10.696, "c": 5.725, "beta": 110.62}, "sites": [["Cr", "4e", 0, 0.061, 0.25], ["P", "8f", 0.2263, 0.2801, 0.8097], ["P", "8f", 0.2274, 0.4114, 0.3226]]}}, "values": {"volume_Å3_per_atom": 14.84, "density_g_per_cm3": 3.94, "formation_energy_eV_per_atom": -0.334, "band_gap_eV": 0.0, "magnetic_order": "none"}, "notes_on_the_results": {"notes": ["Relaxed CrP₄: space group C2/c, 10 atoms in the primitive cell, 14.84 Å³ per atom, 3.94 g/cm³", "Neighbours: Cr has 6 P (2 at 2.27, 2 at 2.31 and 2 at 2.36 Å) [CrP₆ octahedron, angles 83 to 96°]. P1 has 3 P (1 at 2.21, 1 at 2.22 and 1 at 2.24 Å) and 1 Cr at 2.31 Å. P2 has 2 P at 2.22 and 2.24 Å and 2 Cr at 2.27 and 2.36 Å. The shortest Cr–Cr distance is 3.12 Å.", "Formation energy: −0.334 eV per atom, from antiferromagnetic bcc Cr (space group Im-3m) and black P (space group Cmce; measured enthalpies usually start from red P or else from white P, which lies higher).", "Magnetism: no moments. No lower state came from starting with parallel or opposed spins.", "Band gap (vdW-DF3-opt2): none, as the valence and conduction bands overlap, by at least 0.19 eV. The density of states at the Fermi level, averaged over about 0.1 eV, is 0.14 per eV per atom."]}, "run_times": {"this_calculation": ["VASP, vdW-DF3-opt2 single point, 13 runs (10 atoms): from 44 s (180 k-points, light settings) to 3.0 min (192 k-points, spin-polarised, light settings) on 16 vCPUs, summing to 26 min.", "VASP, vdW-DF3-opt2 single point, 10 runs (20 atoms, spin-polarised, light settings): from 2.5 min to 5.8 min (both of those: 90 k-points) on 32 vCPUs, summing to 37 min.", "The learned potential PET-OMat, finite-difference Hessian to precondition DFT's relaxation, 5 runs: from 8 s to 11 s (both of those: 10 atoms) on 4 vCPUs (AMD EPYC), summing to 49 s.", "VASP, vdW-DF3-opt2 relaxation, 3 runs (10 atoms): from 4.7 min (180 k-points, 6 steps) to 23 min (120 k-points, spin-polarised, 8 steps) on 16 vCPUs, summing to 49 min.", "VASP, vdW-DF3-opt2 relaxation, 2 runs (20 atoms, 60 k-points, spin-polarised, 9 steps): 24 to 25 min each on 32 vCPUs (AMD EPYC).", "VASP, vdW-DF3-opt2 single point with band energies (10 atoms, 320 k-points, bands at 1,126 k-points): 12 min on 16 vCPUs (Intel Xeon).", "Together these used 69 vCPU-hours."]}}